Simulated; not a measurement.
{"formula": "MnO(SO4)", "space_group": "C2/c", "property": "electric field gradients and quadrupole couplings", "method": {"name": "r²SCAN+U (U = 1.7 eV on Mn)", "program": "dft", "known_error": "In our tests on 74 crystals, none a known magnet or with a U, 83 quadrupole couplings lay typically 10% from the measured ones, but small ones can be far off, and in four salts with nearly degenerate d orbitals Fe's Mössbauer splittings were mostly 1.6 to 3 times too large."}, "notes": ["The gradients are for atoms at rest. Vzz is the tensor's principal value of largest size. A coupling is the size of eQVzz/h, for the isotope's tabulated quadrupole moment Q (Stone, IAEA, INDC(NDS)-0833, 2021). A site's number counts its element's sites in the structure's order.", "The gradients are those of the magnetic state, whose order, uneven filling of the orbitals or slight distortion can give a site a gradient or an asymmetry that the structure's symmetry forbids. Where it makes a site's atoms differ, the largest is given. An NQR line leaves out the hyperfine field of that order, which would split it.", "The remaining notes are on the crystal's structure and ground state.", "In our tests on oxides, the gap in r²SCAN with a U missed measured ones by 0.5 eV on average, and was about as often too wide as too narrow.", "r²SCAN+U can choose the wrong magnetic order, or give one to a crystal that really has none."], "values": {"sites": {"Mn": {"Vzz_1e21_V_per_m2": -18.7, "asymmetry": 0.05, "Vzz_axis": "towards a neighbouring O", "isotope": "55Mn", "quadrupole_coupling_size_MHz": 149, "highest_NQR_line_MHz": 44.8}, "S": {"Vzz_1e21_V_per_m2": 1.06, "asymmetry": 0.19, "isotope": "33S", "quadrupole_coupling_size_MHz": 1.78, "highest_NQR_line_MHz": 0.896}, "O1": {"Vzz_1e21_V_per_m2": 7.91, "asymmetry": 0.17, "isotope": "17O", "quadrupole_coupling_size_MHz": 4.9, "highest_NQR_line_MHz": 1.46}, "O2": {"Vzz_1e21_V_per_m2": 14.1, "asymmetry": 0.43, "isotope": "17O", "quadrupole_coupling_size_MHz": 8.75, "highest_NQR_line_MHz": 2.54}, "O3": {"Vzz_1e21_V_per_m2": 15.1, "asymmetry": 0.26, "isotope": "17O", "quadrupole_coupling_size_MHz": 9.34, "highest_NQR_line_MHz": 2.76}}}, "structure": {"cell": {"a": 6.458, "b": 7.875, "c": 6.728, "beta": 115.14}, "sites": [["Mn", "4a", 0, 0, 0], ["S", "4e", 0, 0.3281, 0.25], ["O", "4e", 0, 0.9254, 0.25], ["O", "8f", 0.0991, 0.2229, 0.1295], ["O", "8f", 0.1797, 0.4382, 0.4079]], "relaxed_in": "r²SCAN+U (U = 1.7 eV on Mn)", "starting_structure": "a calculated one from the Alexandria database"}, "ground_state": {"method": "r²SCAN+U", "program": "dft", "energy_above_hull_meV_per_atom": 105, "magnetic_order": "antiferromagnetic"}, "notes_on_the_results": {"notes": ["Among the atoms of Mn, Vzz lies along 2 different directions.", "By Löwdin's projections, Mn's d orbitals hold 4.96 electrons, and dxy + dx²−y² − (dxz + dyz)/2 − dz² is −0.35, with z along the axis of Vzz. These counts move charge from anions to cations, so they compare only between sites with like neighbours, and to about 0.03 electron. A positive imbalance makes Vzz more positive, but uneven p orbitals, which aren't counted, often outweigh it.", "The remaining notes are on the crystal's structure and ground state.", "Another structure of this formula, one from the Materials Project in space group P-1, lies 10 meV per atom below the crystal."]}, "run_times": {"this_property": ["r²SCAN+U single point with electric field gradients (28 atoms, 144 k-points, spin-polarised): 32 s on 16 vCPUs (AMD EPYC).", "r²SCAN+U single point (28 atoms, 144 k-points, spin-polarised): 39 s on 16 vCPUs (AMD EPYC).", "Together these used 19 vCPU-minutes."]}}